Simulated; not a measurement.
{"formula": "Li3SmBi2", "space_group": "P-3m1", "property": "Seebeck coefficient against doping and temperature", "of": {"carriers": "holes"}, "method": {"name": "Boltzmann equation at a constant relaxation time, on HSE06's bands without spin–orbit coupling, as our own script fitted them to its levels and r²SCAN's", "program": "Our DFT code and BoltzTraP2 26.3.1", "known_error": "In our tests on five undoped semimetals at 300 K, it had the wrong sign in two, and missed the measured coefficients by 8 to 79 μV/K, while it gave another, Fe₂VAl, a false gap of about 1 eV. In later tests with our DFT code on ScAs and WSi₂, whose bands overlap by over 1 eV, it had the right signs, and missed their small coefficients by up to 7 μV/K. Our only test on a doped crystal whose bands overlap by over 0.1 eV in r²SCAN was Cu₃SbSe₄, which is really a semiconductor, and there it missed measured coefficients by up to 370 μV/K. Those tests were with spin–orbit coupling."}, "notes": ["BoltzTraP2 interpolated the bands from 368 k-points that symmetry leaves distinct, and misses further points near the edges by about 3 meV.", "Each mass is that of one parabolic band with as many holes and the same conductivity or Seebeck coefficient. Those are of the holes alone, and count the undoped crystal's own among them.", "The values without an axis are for grains of all orientations side by side.", "While one sign of carrier conducts, the coefficient depends on how the relaxation time changes with energy, and not on its length. The second set of values has scattering in proportion to the density of states, which in doped crystals missed measurements by more, nearly always falling short, and sometimes had the wrong sign. Among undoped semimetals it had the measured sign in CoSi, NbP, NbAs, TaAs and ScAs, but on r²SCAN's bands not in Fe₂VAl.", "Doping only moves the Fermi level in the static crystal's bands, which is crude at 10²¹ per cm³. Phonon drag and polarons are left out, and whether the crystal can be so doped or so heated isn't calculated.", "The remaining notes are on the crystal's structure and ground state.", "Sm is calculated as trivalent, with its 4f electrons held in the core, so their moment and levels are left out. Its PAW file is pslibrary's, regenerated with an added f projector that was set by agreement with VASP.", "The ground state's values with spin–orbit coupling are our DFT code's without it, plus the changes that VASP finds in r²SCAN, since our DFT code can't add it with our PAW files that hold 4f electrons in the core."], "caution": "Some of these results are doubtful; see the notes after them.", "structure": {"cell": {"a": 4.663, "c": 7.409}, "sites": [["Li", "1a", 0, 0, 0], ["Li", "2d", "1/3", "2/3", 0.1469], ["Sm", "1b", 0, 0, 0.5], ["Bi", "2d", "1/3", "2/3", 0.7508]], "relaxed_in": "r²SCAN", "starting_structure": "a measured one from the Crystallography Open Database"}, "values": {"net_doping_per_cm3": [1e+18, 1e+19, 1e+20, 1e+21], "seebeck_coefficient_microvolt_per_K": {"300 K": [4, 52, 42, null], "600 K": [0, 22, 78, null], "900 K": [-4, 9, 86, null]}, "seebeck_coefficient_with_scattering_by_density_of_states_microvolt_per_K": {"300 K": [79, 79, 21, null], "600 K": [81, 81, 39, null], "900 K": [74, 73, 50, null]}, "seebeck_coefficient_by_axis_microvolt_per_K": {"a": {"300 K": [-141, -72, 56, null], "600 K": [-133, -105, 100, null], "900 K": [-116, -98, 82, null]}, "c": {"300 K": [96, 102, 37, null], "600 K": [101, 104, 68, null], "900 K": [101, 102, 89, null]}}, "conductivity_over_relaxation_time_1e18_per_ohm_m_s": {"300 K": [2.6, 2.9, 13, null], "600 K": [5.8, 6.0, 13, null], "900 K": [9.9, 9.9, 14, null]}, "conductivity_over_relaxation_time_by_axis_1e18_per_ohm_m_s": {"a": {"300 K": [1.5, 1.2, 5.1, null], "600 K": [3.8, 3.5, 5.6, null], "900 K": [7.1, 6.9, 7.7, null]}, "c": {"300 K": [4.7, 6.1, 28, null], "600 K": [9.9, 11, 27, null], "900 K": [15, 16, 26, null]}}, "undoped_seebeck_coefficient_microvolt_per_K": {"300 K": -2, "600 K": -3, "900 K": -5}, "undoped_seebeck_coefficient_with_scattering_by_density_of_states_microvolt_per_K": {"300 K": 79, "600 K": 81, "900 K": 74}, "undoped_seebeck_coefficient_by_axis_microvolt_per_K": {"a": {"300 K": -146, "600 K": -136, "900 K": -117}, "c": {"300 K": 94, "600 K": 100, "900 K": 101}}, "undoped_conductivity_over_relaxation_time_1e18_per_ohm_m_s": {"300 K": 2.6, "600 K": 5.8, "900 K": 9.8}, "undoped_conductivity_over_relaxation_time_by_axis_1e18_per_ohm_m_s": {"a": {"300 K": 1.5, "600 K": 3.8, "900 K": 7.2}, "c": {"300 K": 4.6, "600 K": 9.8, "900 K": 15}}, "undoped_carriers_of_each_sign_per_cm3": {"300 K": 1e+19, "600 K": 2.6e+19, "900 K": 5e+19}, "fermi_level_below_the_valence_band_top_eV": {"300 K": [0.04, 0.06, 0.22, null], "600 K": [0.07, 0.08, 0.21, null], "900 K": [0.09, 0.1, 0.2, null]}, "conductivity_mass_in_electron_masses": {"300 K": [0.18, 0.18, 0.22, null], "600 K": [0.2, 0.2, 0.23, null], "900 K": [0.23, 0.23, 0.25, null]}, "seebeck_mass_in_electron_masses": {"300 K": [0.32, 0.32, 0.3, null], "600 K": [0.32, 0.32, 0.32, null], "900 K": [0.34, 0.34, 0.37, null]}, "highest_power_factor_over_relaxation_time_1e10_W_per_m_K2_s": {"300 K": 4.0, "600 K": 15, "900 K": 30}, "doping_at_that_power_factor_per_cm3": {"300 K": 4e+20, "600 K": 5e+20, "900 K": 6e+20}, "seebeck_coefficient_at_that_power_factor_microvolt_per_K": {"300 K": 31, "600 K": 55, "900 K": 78}, "overlap_of_these_bands_eV": 0.03}, "ground_state": {"method": "r²SCAN", "program": "our DFT code", "energy_above_hull_meV_per_atom": 0, "magnetic_order_without_4f_moments": "none"}, "notes_on_the_results": {"notes": ["The bands are r²SCAN's, corrected by a fit to HSE06's own levels at 60 k-points. Near the edges the fit misses a point that is left out of it by about 2 meV, on average.", "The bands have an overlap of 0.03 eV, against an overlap of 0.09 eV in r²SCAN. A narrow gap or an overlap can change much with the method, and these results with it. The 4f electrons of Sm are held in the core. That leaves out their moments, which would scatter the carriers, and their levels, which may lie in the gap and trap them.", "Within 0.3 eV of their top, the valence bands have maxima at Γ (one valley).", "These bands leave out spin–orbit coupling, which our DFT code can't give with the PAW files that we made to hold 4f in the core. It would change the coefficient wherever it splits or moves a band's edge. In VASP's r²SCAN, the bands have an overlap of 0.58 eV with it, and an overlap of 0.08 eV without.", "If the real crystal has a gap, even HSE06 may leave it too narrow or closed, since the structure was relaxed without one, which can move the bonds that set it.", "The undoped crystal's own electrons and holes change the coefficient by 10 μV/K or more up to 10¹⁹ per cm³ at 300 K, up to 10¹⁹ at 600 K and up to 10²⁰ at 900 K, and the second set's often at heavier doping and lower temperature too. Those values, of which some even have their sign reversed, hang on the overlap, and on giving electrons and holes the same relaxation time.", "The undoped values hang on the overlap, and the coefficient above all on the assumption that electrons and holes have the same relaxation time. At 300, 600 and 900 K the two sets disagree even in its sign, so the bands alone don't settle it.", "A null Seebeck coefficient at one doping is where the Fermi level would lie over 0.5 eV beyond the overlap, which wasn't calculated.", "The highest power factor is sought among the dopings of 10¹⁷ to 10²¹ per cm³ that give the coefficient the carriers' own sign, and leave the Fermi level within 0.5 eV of the overlap. At 600 and 900 K it is still rising at one of those limits. At 300, 600 and 900 K its coefficient is under 100 μV/K in size, so the carriers' own conduction of heat would leave a poor thermoelectric.", "The remaining notes are on the crystal's structure and ground state.", "The ground state's bands, in r²SCAN, touch or overlap only slightly, and that functional can close a real gap."]}, "run_times": {"this_property": ["Our DFT code, r²SCAN single point with band energies, 4 runs (6 atoms, 450 k-points): from 6 s (bands at 12 k-points) to 12 s (bands at 171 k-points) on 4 vCPUs (AMD EPYC), summing to 32 s.", "Our DFT code, r²SCAN single point with band energies (6 atoms, 450 k-points, bands at 254 k-points): 17 s on 16 vCPUs (Intel Xeon).", "Gaussian-process model of a hybrid's correction to the bands, 3 runs: 1 s each on 4 vCPUs (AMD EPYC), summing to 3 s.", "Our DFT code, HSE06 single point with band energies, 2 runs (6 atoms, 75 k-points, light settings): 1.9 min (bands at 20 k-points) and 3.1 min (bands at 28 k-points) on 16 vCPUs (Intel Xeon).", "BoltzTraP2, band interpolation and Boltzmann transport (6 atoms, 6 bands, 368 irreducible k-points): 17 s on 4 vCPUs (AMD EPYC).", "BoltzTraP2, band interpolation and search for valleys (6 atoms, 6 bands, 368 irreducible k-points): 15 s on 4 vCPUs (AMD EPYC).", "Together these used 89 vCPU-minutes."]}}